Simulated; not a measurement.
{"kind": "a ferroelectric domain wall's energy and its barrier to moving", "material": "AlN", "phase": "wurtzite (P6₃mc), whose non-polar parent has flat hexagonal layers. That phase is assumed, and needn't be the stable one, nor switch in practice", "condition": "a bulk crystal strained across its polar axis, by +5% in both directions, with c relaxed, as in a film", "wall": "180° wall on (10-10), the zigzag inversion boundary IDB*", "method": "Plane-wave PAW DFT at 0 K, with no applied field and no zero-point energy, in our DFT code, whose builds are named with the runs below. The main method is r²SCAN+rVV10, on whose forces the structures were relaxed. The periodic cell has 36 sites and two walls, and is 25 Å long. Its first two vectors are the single domain's, and its third was free, under that domain's own stress, so that the energies are enthalpies. The two domains were joined at a plane and relaxed, from 3 starts. The learned potential PET-MAD then relaxed 15 shaken or shifted copies of one wall, and found no other low form that passed our tests. The step is a climbing elastic band of 7 images, on which one wall moves by 2.82 Å to its next like place, everywhere at once. PET-MAD relaxed 4 starting paths, and DFT 1 of them, with steps that the potential proposed. All that was done again in r²SCAN and PBEsol, each from its own relaxed crystal. The values in LDA and HSE06 are single points on the main method's structures, stretched to each one's own lattice, which tend to agree better than separate relaxations would. Our DFT code's energies are on a 4×6×1 k-mesh through Γ, where the relaxations had it shifted, at a cutoff of 540 eV (510 in HSE06). Its search for lower electronic states was on for each of those points, which were closed shells, without spin. A real wall moves far more easily, by small nuclei and with the help of heat.", "numerical_checks": "In a few early wurtzites and PbTiO₃, VASP's wall energies and barriers on the same structures lay within 3% of these. In 19 walls a search three times as wide changed no energy by over 0.1%, and lowered no barrier by over 3.4 mJ/m² (7%). In short cells of 17 wurtzites and PbTiO₃ the RPA's wall energies lay 3 to 14% over r²SCAN's, and its barriers within 9%. In AgI, CuI and CuBr its energies were 25 to 290% higher, and its barriers up to 41%. In nine fluorites its energies lay within 3%, but for the Pbca wall's, which were about 10 mJ/m² (35 to 71%) lower, and its barriers were up to 54% higher. In longer cells GaN's values moved by under 1%, and the energy and barrier of PbTiO₃'s 90° wall by 1.5 and 11%.", "series": ["The 180° wall on (10-10), the zigzag inversion boundary IDB*, in bulk AlN that is strained across its polar axis, changing the biaxial strain"], "lab_check": "No measured barrier or binding energy was found, nor any directly measured wall energy, so those are unchecked. The main method met five of six marks on walls' structure and gap, which were set beforehand. At GaN's (10-10) wall one domain's Ga layers lie 7.5 pm along c from the other's N layers, against a measured 8 ± 1 (7% less), and the wall expands by 4.7 pm, against 0 ± 4, which is the miss (1.7% of the planes' spacing; Labat et al., doi:10.1021/acsnano.5b03857). That plane is lower than (11-20), as is seen. The gap there is unchanged within 0.4%, where luminescence suggests a fall of 0.55% (arXiv:1607.04036). That met its mark only barely, so small changes of a gap shouldn't be trusted. In GaN with 31% Sc, the steps between facing columns are 2% larger for the metals, and 15% smaller for N, than those imaged in a film that its authors modelled at that share (arXiv:2312.08645).", "wall_energy_mJ_per_m2": {"r²SCAN+rVV10": 196.0, "r²SCAN": 189.1, "PBEsol": 187.7, "LDA": 197.3, "HSE06": 190.8}, "barrier_to_one_step_mJ_per_m2": {"r²SCAN+rVV10": 298.5, "r²SCAN": 304.6, "PBEsol": 256.4, "LDA": 266.3, "HSE06": 293.5}, "agreement": "The methods agree on the sign of the wall's energy, and span 5% of the largest value. The methods agree on the sign of the barrier, and span 16% of the largest value.", "frame": "The wall lies in the xy plane, with the domain A above it and B below, and a step moves it upwards, so that B grows. From the non-polar parent, A's cations are shifted against its anions towards +x, and B's towards −x, and at a 90° wall both towards +z as well. A row is a line of atoms along x.", "in_r²SCAN+rVV10": {"single_domain": {"lattice_Å": {"a": 3.259, "c": 4.805}, "tensile_stress_GPa": {"a": 19.6, "c": 0.0}, "change_of_polarisation_as_the_wall_passes_by_Berry_phases_µC_per_cm2": 222.1}, "expansion_across_the_wall_pm": 4, "offset_of_A's_cation_lattice_from_B's_along_x_and_y_pm": [60, 0], "rows_across_the_wall": {"columns": "element, height above the wall (Å), shift along x (Å) from the middle of its three anions in the basal plane and the two along c", "rows": ["Al -4.7 -0.495", "Al -3.8 -0.498", "Al -1.9 -0.492", "Al -0.9 -0.396", "Al 0.9 0.396", "Al 1.9 0.492", "Al 3.8 0.498", "Al 4.7 0.495", "Al 6.6 0.495"]}, "bonds_and_charges": {"about": "An ion's neighbours are the counter-ions within 1.27 times the mean of its three shortest bonds.", "in_a_domain": {"Al": {"ions_by_number_of_neighbours": {"4": 2}, "shortest_mean_longest_bond_Å": [1.907, 1.936, 1.946], "least_and_most_Bader_charge": [2.49, 2.49]}, "N": {"least_and_most_Bader_charge": [-2.49, -2.49]}}, "within_2.9_Å_of_the_wall": {"Al": {"ions_by_number_of_neighbours": {"4": 4}, "shortest_mean_longest_bond_Å": [1.904, 1.935, 1.952], "least_and_most_Bader_charge": [2.49, 2.5]}, "N": {"least_and_most_Bader_charge": [-2.5, -2.49]}}, "the_same_at_the_top_of_the_step": {"Al": {"ions_by_number_of_neighbours": {"4": 5}, "shortest_mean_longest_bond_Å": [1.903, 1.948, 2.295], "least_and_most_Bader_charge": [2.49, 2.5]}, "N": {"least_and_most_Bader_charge": [-2.5, -2.48]}}}, "step": {"wall's_area_in_the_cell_Å2": 15.7, "images'_energies_meV": [0, 1, 46, 198, 292, 247, 292, 156, 0], "share_of_the_step's_dipole_by_formal_charges": [0.0, 0.0, 0.07, 0.18, 0.33, 0.52, 0.67, 0.85, 1.0], "furthest_move": "Al, by 0.57 Å", "order": "The cell's 2 moving rows go one after another.", "field_that_would_tilt_every_image_below_the_start_to_first_order_MV_per_cm": 18.0}}, "in_r²SCAN": {"lattice_Å": {"a": 3.262, "c": 4.816}, "tensile_stress_GPa": {"a": 19.5, "c": 0.0}, "change_of_polarisation_as_the_wall_passes_by_Berry_phases_µC_per_cm2": 223.0}, "in_PBEsol": {"lattice_Å": {"a": 3.269, "c": 4.796}, "tensile_stress_GPa": {"a": 17.9, "c": 0.0}, "change_of_polarisation_as_the_wall_passes_by_Berry_phases_µC_per_cm2": 216.4}, "band_edges": {"about": "On the k-mesh, with the potentials lined up in the middles of the domains.", "r²SCAN+rVV10": {"gap_of_a_single_domain_eV": 3.863, "gap_of_the_cell_with_walls_eV": 3.774, "shifts_of_its_valence_and_conduction_edges_eV": [0.06, -0.03]}, "HSE06": {"gap_of_a_single_domain_eV": 4.597, "gap_of_the_cell_with_walls_eV": 4.506, "shifts_of_its_valence_and_conduction_edges_eV": [0.06, -0.03]}}, "structure_in_r²SCAN+rVV10": {"about": "The atoms within 5.5 Å of the plane where the domains were joined, in Å.", "cell": [[4.805, 0.0, 0.0], [0.0, 3.259, 0.0], [-0.001, 1.63, 25.474]], "atoms": ["Al -0.306 1.629 -4.714", "N 2.591 1.629 -4.717", "Al 2.094 0.000 -3.781", "N 0.188 0.000 -3.775", "Al -0.307 0.000 -1.887", "N 2.594 0.000 -1.897", "Al 2.115 1.630 -0.973", "N 0.177 1.630 -0.966", "Al 0.273 1.630 0.984", "N 2.211 1.630 0.977", "Al 2.695 3.259 1.899", "N -0.206 3.259 1.909", "Al 0.294 3.259 3.792", "N 2.199 3.259 3.787", "Al 2.694 1.630 4.726", "N -0.203 1.630 4.728"]}, "run_times": ["r²SCAN+rVV10 relaxation of the unit cell in our DFT code, with starts or steps proposed by the learned potential PET-MAD, and its Berry phases, 2 runs (4 atoms): 26 to 27 s each on 8 vCPUs (AMD EPYC).", "r²SCAN+rVV10 relaxations and elastic bands of a clean wall in our DFT code, with starts or steps proposed by the learned potential PET-MAD (36 atoms): 264 s on 8 vCPUs (AMD EPYC).", "r²SCAN+rVV10 single points in our DFT code, with a search for lower electronic states (36 atoms): 29 s on 8 vCPUs (AMD EPYC).", "LDA relaxation of the unit cell in our DFT code, with starts or steps proposed by the learned potential PET-MAD, and its Berry phases, 2 runs (4 atoms): 17 to 28 s each on 8 vCPUs (AMD EPYC).", "LDA single points in our DFT code, with a search for lower electronic states (36 atoms): 15 s on 8 vCPUs (AMD EPYC).", "HSE06 relaxation of the unit cell in our DFT code, with starts or steps proposed by the learned potential PET-MAD, 2 runs (4 atoms): 19 to 25 s each on 8 vCPUs (AMD EPYC).", "HSE06 single points in our DFT code, with a search for lower electronic states (36 atoms): 18 s on one H200.", "r²SCAN relaxation of the unit cell in our DFT code, with starts or steps proposed by the learned potential PET-MAD, and its Berry phases, 2 runs (4 atoms): 22 to 27 s each on 8 vCPUs (AMD EPYC).", "r²SCAN relaxations and elastic bands of a clean wall in our DFT code, with starts or steps proposed by the learned potential PET-MAD (36 atoms): 218 s on 8 vCPUs (AMD EPYC).", "r²SCAN single points in our DFT code, with a search for lower electronic states (36 atoms): 21 s on 8 vCPUs (AMD EPYC).", "PBEsol relaxation of the unit cell in our DFT code, with starts or steps proposed by the learned potential PET-MAD, and its Berry phases, 2 runs (4 atoms): 20 to 27 s each on 8 vCPUs (AMD EPYC).", "PBEsol relaxations and elastic bands of a clean wall in our DFT code, with starts or steps proposed by the learned potential PET-MAD (36 atoms): 168 s on 8 vCPUs (AMD EPYC).", "PBEsol single points in our DFT code, with a search for lower electronic states (36 atoms): 15 s on 8 vCPUs (AMD EPYC)."]}